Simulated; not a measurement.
{"formula": "Ir3Sn2Ge2", "space_group": "C2/m", "property": "plasma frequency and Fermi velocity", "method": {"name": "r²SCAN", "program": "The DFT code and BoltzTraP2 26.3.1", "known_error": "In our tests on 28 metals, its plasma frequencies missed the measured ones by 13% in the median and were mostly too high, most of all in the magnets Fe and FeSn, at 1.7 and 2.6 times the measured."}, "notes": ["BoltzTraP2 interpolated the bands from 3349 irreducible k-points. The sums over the Fermi surface are at 300 K, without spin–orbit coupling. The plasma frequency is Drude's, unscreened. All electrons are taken to have one mean free path λ, which isn't calculated. Correlations that make electrons heavier are left out."], "values": {"plasma_frequency_eV": 4.45, "rms_fermi_velocity_1e5_m_per_s": 5.2, "resistivity_times_mean_free_path_1e-16_ohm_m2": 14.3, "lowest_plasma_frequency_eV": 3.03, "highest_plasma_frequency_eV": 5.83, "resistivity_times_mean_free_path_along_best_axis_1e-16_ohm_m2": 9.18, "resistivity_times_mean_free_path_along_worst_axis_1e-16_ohm_m2": 26.0}, "structure": {"cell": {"a": 12.589, "b": 3.782, "c": 6.224, "beta": 118.94}, "sites": [["Ir", "2a", 0, 0, 0], ["Ir", "4i", 0.2622, 0, 0.1938], ["Sn", "4i", 0.3606, 0, 0.6842], ["Ge", "4i", 0.1014, 0, 0.7415]], "relaxed_in": "r²SCAN", "starting_structure": "a calculated one from the Alexandria database"}, "ground_state": {"method": "r²SCAN", "program": "dft", "energy_above_hull_meV_per_atom": 110, "magnetic_order": "none"}, "notes_on_the_results": {"notes": ["The plasma frequency is 5.83 eV along b, 4.00 at 16° from c and 3.03 at 16° from the normal to the bc plane, with a root mean square of 4.45. On their own k-mesh, these sums have 0.52 states per eV and atom at the Fermi level.", "The resistivity times λ is 9.18 × 10⁻¹⁶ Ω m² along b, 16.1 at 16° from c and 26.0 at 16° from the normal to the bc plane, with a harmonic mean of 14.3."]}, "run_times": {"this_property": ["r²SCAN single point with band energies, 8 runs (7 atoms, 384 k-points): from 10 s (bands at 152 k-points) to 35 s (bands at 1,675 k-points) on 16 vCPUs, summing to 2.3 min.", "BoltzTraP2, band interpolation and Boltzmann transport, 3 runs (7 atoms, 5 bands): from 10 s (152 irreducible k-points) to 15 s (1,130 irreducible k-points) on 4 vCPUs (AMD EPYC), summing to 37 s.", "BoltzTraP2, band interpolation and Boltzmann transport (7 atoms, 5 bands, 3,349 irreducible k-points): 26 s on 32 vCPUs (Intel Xeon).", "Together these used 53 vCPU-minutes."]}}